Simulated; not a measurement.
{"formula": "AgVO2(SeO3)", "space_group": "Pbcm", "property": "refractive index and optical absorption", "method": {"name": "r²SCAN by independent particles, moved to HSE06's gap, without excitons, local fields, phonons or spin–orbit coupling", "program": "dft", "known_error": "In our tests on 54 crystals with direct gaps over 1.2 eV, it missed the refractive index measured below the gap by 3% on average, while Abbe numbers were about a quarter too high, and absorption near the edge was often only half the measured."}, "notes": ["The onsets share the error of HSE06's gap. In our tests on nine compounds of Cu with an early transition metal, HSE06 was usually too wide, by 0.3 eV on average, and in two such oxides of Ag it was within 0.25.", "The remaining notes are on the crystal's structure and ground state.", "r²SCAN puts Cu's and Ag's filled d levels too high, so such a compound's gap is typically 0.8 to 1.5 eV too narrow, and can close."], "caution": "Some of these results are doubtful; see the notes after them.", "structure": {"cell": {"a": 4.145, "b": 20.187, "c": 5.22}, "sites": [["Ag", "4d", 0.1274, 0.0171, 0.25], ["V", "4d", 0.0517, 0.6927, 0.25], ["Se", "4d", 0.3077, 0.3791, 0.25], ["O", "4c", 0.0403, 0.25, 0], ["O", "4d", 0.3882, 0.4607, 0.25], ["O", "4d", 0.4358, 0.6876, 0.25], ["O", "8e", 0.0384, 0.1196, 0.0046]], "relaxed_in": "r²SCAN", "starting_structure": "a calculated one from the Materials Project"}, "values": {"refractive_index_at_long_wavelengths": 2.23, "electronic_permittivity": 4.97, "refractive_index_at_589_nm": 2.47, "refractive_index_at_589_nm_by_polarisation": {"along a": 2.19, "along b": 2.4, "along c": 2.78}, "birefringence_at_long_wavelengths": 0.255, "birefringence_at_589_nm": 0.584, "abbe_number": null, "onset_of_direct_absorption_at_1_per_μm_eV": 1.88, "onset_above_band_gap_eV": 0.06, "onset_of_direct_absorption_at_10_per_μm_eV": 2.98, "direct_absorption_at_589_nm_per_μm": 4.0, "efficiency_of_an_ideal_solar_cell_0.5_μm_thick_by_direct_absorption_percent": 23.9}, "ground_state": {"method": "r²SCAN", "program": "dft", "energy_above_hull_meV_per_atom": 0, "magnetic_order": "none"}, "notes_on_the_results": {"notes": ["Every transition is moved up by 1.07 eV, which makes the least direct gap 1.82 eV, as in HSE06. That is also its band gap.", "The transition across r²SCAN's least direct gap, at Γ, is weak: its Kane energy 2|p|²/m is 0.07 eV, as a mean over polarisations (0.00 along a, 0.21 along b and 0.00 along c). The first transition at that point whose mean Kane energy is 1 eV or more lies 1.19 eV higher.", "Some polarisation reaches 1 per μm at 1.82 eV, and at 2.23 eV all of them do, a spread of 0.41 eV. By axis, it is first reached at 2.23 eV along a, 1.82 eV along b and 1.96 eV along c.", "Up to 9 eV, the mean ε₂, smoothed, has 5 peaks, of which the lowest in energy and the most prominent are 0.95 at 2.2 eV, 3.0 at 3.1 eV, 5.4 at 5.4 eV and 5.3 at 7.7 eV.", "Light of 589 nm lies above the direct gap, so the index there is the real part of a complex one, which we haven't tested and which can change fast with the wavelength. The mean index rises by 0.0020 from 656 to 486 nm, for an Abbe number of 735.7, which doesn't count, since the crystal absorbs at or near those wavelengths.", "Sunlight (AM1.5G) offers 19.1 mA/cm² above the band gap of 1.82 eV, of which a film 500 nm thick on a mirror, with no reflection at its front, absorbs 17.1. With only the radiative loss of a perfect absorber with that gap, a film's efficiency would be 23.9%. That is as uncertain as the absorption near the edge.", "The shift exceeds the gap that it corrects, so the strength of the absorption near the edge is uncertain."]}, "run_times": {"this_property": ["HSE06 single point with band energies (32 atoms, 50 k-points, bands at 7 k-points): 68 s on 32 vCPUs (AMD EPYC).", "r²SCAN single point with independent-particle optics, 2 runs (32 atoms, 84 k-points): 31 s (1 k-point for the optics, 61 empty bands) and 5.9 min (114 empty bands) on 16 vCPUs.", "Together these used 2.3 vCPU-hours."]}}